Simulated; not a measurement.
{"formula": "Ni2VSn", "space_group": "Fm-3m", "property": "relaxed structure and ground state", "method": {"name": "PBEsol", "program": "dft", "in_general": "The crystal is relaxed with density functional theory in a plane-wave PAW code, using PBEsol, a GGA functional, with spin. DFT starts from a learned potential's guess (PET-MAD or PET-OMat) where that lies near the starting structure, and from the starting structure too where the guess goes far. A few collinear magnetic orders are tried wherever a moment survives, and the relaxation keeps the starting symmetry unless such an order lowers it. All this is at 0 K, for perfectly ordered crystals, without zero-point energy, spin–orbit coupling, a Hubbard U or long-range dispersion forces."}, "structure": {"cell": {"a": 5.962}, "sites": [["Ni", "8c", 0.25, 0.25, 0.25], ["V", "4a", 0, 0, 0], ["Sn", "4b", 0.5, 0.5, 0.5]], "relaxed_in": "PBEsol", "starting_structure": "a measured one from the Crystallography Open Database", "before_relaxation": {"space_group": "Fm-3m", "cell": {"a": 6.035}, "sites": [["Ni", "8c", 0.25, 0.25, 0.25], ["V", "4a", 0, 0, 0], ["Sn", "4b", 0.5, 0.5, 0.5]]}}, "values": {"volume_Å3_per_atom": 13.25, "density_g_per_cm3": 8.99, "formation_energy_eV_per_atom": -0.145, "band_gap_eV": 0.0, "magnetic_order": "antiferromagnetic", "net_spin_moment_μB_per_formula_unit": 0.0, "largest_atomic_spin_moment_μB": 0.84}, "measured": ["Measured at an unlisted temperature: a = 6.035 Å (Dopovidi Akademii Nauk Ukrains'koi RSR, page 1606, 1963; COD 1522212). The relaxed volume is 3.6% smaller."], "notes_on_the_results": {"notes": ["Relaxed Ni₂VSn: space group Fm-3m, 4 atoms in the primitive cell, 13.25 Å³ per atom, 8.99 g/cm³", "Neighbours: Ni has 4 V at 2.58 Å, 4 Sn at 2.58 Å and 6 Ni at 2.98 Å. V has 8 Ni at 2.58 Å and 6 Sn at 2.98 Å. Sn has 8 Ni at 2.58 Å and 6 V at 2.98 Å.", "Formation energy: −0.145 eV per atom, from ferromagnetic fcc Ni (space group Fm-3m), bcc V (space group Im-3m) and white Sn (space group I4_1/amd; PBEsol puts this form 26 meV per atom lower than grey Sn).", "Magnetism: antiferromagnetic, with no net moment. Spins are opposed in half of the V–V pairs at 4.22 Å and in all at 5.96 Å. The spins form alternating (111) layers, 3.4 Å apart. The moments within atomic spheres, whose radii are about 0.4 of each atom's shortest bond and so grow with it, are Ni ±0.03, V ±0.84 μB.", "This is the lowest state found from five collinear starts. On the structure relaxed from parallel spins, rougher runs with fewer k-points give the states these energies in meV per V, by the share of V–V pairs that are opposed: this order (half at 4.22 Å and all at 5.96 Å), −6.8; 2/3 at 4.22 Å and 1/3 at 5.96 Å, −2.2; parallel (0.5 μB on V), 0; 2/3 at 4.22 Å and none at 5.96 Å (0.6 μB on V), +2.6. With the full k-points, and relaxed only where that promised a gain, this state lies 6.3 meV per V below parallel spins. This order promised next to none, so its structure is the one to which the parallel start relaxed. The list leaves out the state without moments, which lies at +5.2.", "Band gap (PBEsol): none, so it is a metal. The density of states at the Fermi level, averaged over about 0.1 eV, is 1.15 per eV per atom."]}, "run_times": {"this_calculation": ["PBEsol single point, 7 runs: from 4 s (4 atoms, 9×9×9 k-mesh, light settings) to 17 s (16 atoms, 216 k-points, spin-polarised, light settings) on 4 vCPUs, summing to 58 s.", "PBEsol single point (8 atoms, 2,048 k-points, spin-polarised): 14 s on 16 vCPUs (Intel Xeon).", "PBEsol relaxation, 3 runs (4 atoms, spin-polarised): from 5 s (9×9×9 k-mesh, 5 steps) to 12 s (16×16×16 k-mesh, 4 steps) on 4 vCPUs, summing to 27 s.", "PBEsol single point with band energies (8 atoms, 2,048 k-points, bands at 213 k-points, spin-polarised): 19 s on 16 vCPUs (AMD EPYC).", "Together these used 14 vCPU-minutes."]}}